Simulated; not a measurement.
{"formula": "Rb2LiTlTe2", "space_group": "Ibam", "property": "relaxed structure and formation energy", "method": {"name": "r²SCAN+rVV10", "program": "our DFT code"}, "notes": ["A learned potential took the relaxation's first steps, and DFT finished it. No distortion of lower symmetry was looked for, except any that an order of spins or orbitals brings, so the crystal may be unstable against one.", "The values with spin–orbit coupling rest on a further run, with no atom moved. All the others leave it out. In our tests on six compounds, our DFT code and VASP differed by 0.01 eV per atom on average in the coupling's effect on the formation energy.", "The hull is built from a list of measured and predicted phases of these elements, in the same method. Most of those were relaxed by a learned potential and then loosely by DFT, which in a few left the potential's cell as it was.", "Without spin–orbit coupling, which lowers free atoms of Tl, Pb, Bi and Po, the cohesive energy is too high.", "The formation energy is relative to bcc Rb, bcc Li, hcp Tl and trigonal Te.", "Our list of phases has no other structure of this formula, so none was compared.", "The gap in r²SCAN+rVV10 is typically 20 to 30% too narrow, by our tests.", "With spin–orbit coupling a gap in r²SCAN+rVV10 is usually too narrow, so it needn't be nearer the real one than the gap without."], "values": {"formation_energy_eV_per_atom": -0.977, "energy_above_hull_meV_per_atom": 46, "cohesive_energy_eV_per_atom": 2.75, "band_gap_eV": 1.52, "gap_is_direct": false, "least_direct_gap_eV": 1.62, "density_g_per_cm3": 4.83, "volume_Å3_per_atom": 36.49, "magnetic_order": "none", "formation_energy_with_spin_orbit_eV_per_atom": -0.962, "band_gap_with_spin_orbit_eV": 1.37, "least_direct_gap_with_spin_orbit_eV": 1.46, "dimensions_of_bonding": 3, "is_polar": false, "nearest_neighbours_Å": {"Li–Te": 2.94, "Tl–Te": 3.34, "Rb–Te": 3.66}, "neighbours": {"Rb": "5 Te (2 at 3.66, 2 at 3.76 and 1 at 4.07 Å), 2 Tl at 3.70 Å and 2 Li at 3.83 Å [1 more Te at 4.48 Å]", "Li": "4 Te at 2.94 Å [LiTe₄ tetrahedron, angles 104 to 117°]", "Tl": "4 Te at 3.34 Å, 2 Tl at 3.60 Å and 4 Rb at 3.70 Å [TlTe₄ tetrahedron, angles 97 to 117°]", "Te": "2 Li at 2.94 Å (76° apart), 2 Tl at 3.34 Å and 5 Rb (2 at 3.66, 2 at 3.76 and 1 at 4.07 Å)"}, "shortest_distances_of_other_pairs_Å": {"Li–Li": 3.6, "Li–Tl": 3.74}, "lowest_mixture_of_other_formulas": [{"formula": "RbLiTe", "space_group": "P4/nmm", "share_of_atoms": 0.5, "formation_energy_eV_per_atom": -1.252, "structure_is_by_analogy": true}, {"formula": "RbTlTe", "space_group": "Pnma", "share_of_atoms": 0.5, "formation_energy_eV_per_atom": -0.794, "structure_is_from": "Alexandria"}], "energy_above_that_mixture_meV_per_atom": 46}, "structure": {"cell": {"a": 7.486, "b": 16.228, "c": 7.209}, "sites": [["Rb", "8j", 0.2329, 0.3325, 0], ["Li", "4a", 0, 0, 0.25], ["Tl", "4b", 0.5, 0, 0.25], ["Te", "8j", 0.2046, 0.1073, 0]], "relaxed_in": "r²SCAN+rVV10", "before_relaxation": {"source": "a calculated one from the Alexandria database", "space_group": "Ibam", "cell": {"a": 7.651, "b": 16.448, "c": 7.313}, "sites": [["Rb", "8j", 0.2435, 0.3313, 0], ["Li", "4a", 0, 0, 0.25], ["Tl", "4b", 0.5, 0, 0.25], ["Te", "8j", 0.2048, 0.1053, 0]]}}, "notes_on_the_results": {"notes": ["Through its 4 Te, Li shares edges with 2 Li and 2 Tl, and corners with 4 Tl. Through its 4 Te, Tl shares edges with 2 Li and 2 Tl, and corners with 4 Li. That count leaves out Rb.", "No moments survive from a start with parallel spins.", "The band gap is indirect, from a point near k = (0.49, 0, 0) to a point near k = (0.25, 1, 0). At their nearest, the two edges' k-points lie 0.22 Å⁻¹ apart. The least direct gap lies at a point near k = (0.59, 0, 0). Here k is in the reciprocal axes of the conventional cell."], "on_the_method": {"known_error": "On compounds with a large volume per atom in our tests, it missed measured formation enthalpies by 0.06 eV per atom and volumes by 1.7% on average. Its competing phases and elements may have used any of our builds. Put on one zero, their energies agreed within 0.13 meV per atom in nine of ten, but about one magnetic run in fifty ended in another state."}}, "run_times": {"relaxation_and_ground_state": ["The learned potential PET-MAD, first guess at the structure, which DFT may not use (12 atoms): 19 s on 4 vCPUs (Intel Xeon).", "Our DFT code, r²SCAN+rVV10 single point, 2 runs (12 atoms): 14 s (16 k-points) and 30 s (24 k-points, spin-polarised) on 4 vCPUs (Intel Xeon).", "Our DFT code, r²SCAN+rVV10 relaxation, 2 runs (12 atoms): 7 s (96 k-points, 2 steps) and 10 s (24 k-points, 6 steps) on 16 vCPUs (Intel Xeon).", "Our DFT code, r²SCAN+rVV10 single point with band energies, 3 runs (12 atoms, 24 k-points): from 4 s to 9 s (both of those: bands at 30 k-points) on 16 vCPUs, summing to 18 s.", "Our DFT code, r²SCAN+rVV10+SOC single point with band energies, 2 runs (12 atoms, 16 k-points): 5 s (bands at 12 k-points) and 16 s (with a search for the band edges over many further k-points) on 16 vCPUs.", "Together these used 19 vCPU-minutes."]}}